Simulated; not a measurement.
{"material": "amorphous Hf₆₇Si₂₆Al₇ oxynitride with 18% N", "family": "amorphous high-κ oxides", "design": {"base": "Hf", "second": "Si", "second_percent": 26, "third": "Al", "third_percent": 7, "fourth": null, "fourth_percent": 0, "nitrogen": 18}, "nominal_atomic_percent": {"Al": 2.5, "Hf": 23.91, "N": 11.58, "O": 52.74, "Si": 9.28}, "method": "One cell of this glass, which learned potentials quenched from the melt and DFT then relaxed. One cell's values scatter about the glass's. Springs kept the hot anions from pairing. So fast a quench leaves more disorder than a real glass has, and the composition may really crystallise or unmix. VASP then calculated the cells in r²SCAN+rVV10 at one k-point, without spin. A cell counts as relaxed if no force is over 0.15 eV/Å. A learned potential proposes how the ions follow a strain or a field, and directions in which it slides are pinned. That can leave one cell's modulus a fifth too high. The moduli are Voigt's averages, an upper bound. Neighbours are counted within 1.32 times the cation's usual distance to its three nearest anions, and their means are over the cations. The mean bond length averages each kind of bond's median. The formation energy is from the elements' crystals and molecules, whose runs had their own cutoff and k-meshes, with no correction. The electrons' responses are plain r²SCAN's. The spectrum is of independent electrons on a finer mesh, with the empty bands raised by HSE06's shift. Tauc's line is fitted where α is 30,000 to 200,000 per cm, and no gap is given where it ends well below the cells' lowest transitions. The index is at 633 nm, from ε∞ in a finite field, with that spectrum's dispersion.", "check_against_measurements": {"summary": "Against measurements on dense films and bulk glasses of oxides and oxynitrides, this method's mean error, and its root-mean-square error in a change, were: density 1% low and 5% (45 cases); Young's modulus 18% low and 21% (29 cases); index 1% high and 3% (34 cases); dielectric constant κ 3% low and 37% (76 cases); Tauc gap 13% low and 23% (31 cases, and 1 with no value). Over amorphous materials of all sorts, they were 1% high and 2% for 50 bond lengths, and 1% high and 13% for 53 coordination numbers. No formation energy or thermal conductivity was compared.", "properties": {"density": {"bar": "met", "least_change_taken_as_resolved": "12%"}, "Young's modulus": {"bar": "missed, with an error in a change of 21% (23% among films), against a bar of 11% and 64% for predicting no change", "least_change_taken_as_resolved": "26%"}, "refractive index": {"bar": "missed, with an error in a change of 4.1% among films, against a bar of 3.5% and 19% for predicting no change", "least_change_taken_as_resolved": "7%"}, "dielectric constant κ": {"bar": "missed, with an error in a change of 37% (45% among films), against a bar of 15% and 90% for predicting no change", "least_change_taken_as_resolved": "57%"}, "Tauc gap": {"bar": "missed, with an error in a change of 23%, against a bar of 9% and 39% for predicting no change", "least_change_taken_as_resolved": "26%"}, "mean bond length": {"bar": "missed, with an error in a change of 2.7% among films, against a bar of 2% and 22% for predicting no change", "least_change_taken_as_resolved": "4%"}, "mean coordination number": {"bar": "missed, with an error in a change of 13% (15% among films), against a bar of 10% and 69% for predicting no change", "least_change_taken_as_resolved": "17%"}}}, "atoms_in_the_cell": {"Al": 3, "Hf": 24, "N": 11, "O": 52, "Si": 8}, "density_g_per_cm3": 7.798, "youngs_modulus_gpa": 140.341, "mean_coordination": 5.657, "mean_bond_length_angstrom": 2.026, "formation_energy_ev_per_atom": -3.14, "bulk_modulus_gpa": 132.468, "shear_modulus_gpa": 53.022, "failures": [], "structure_from_the_learned_potential": {"cubic_cell_side_angstrom": 10.616, "positions_angstrom": {"Al": [[6.979, 6.283, 9.09], [3.574, 6.03, 9.233], [8.325, 1.101, 6.196]], "Hf": [[1.343, 7.366, 7.084], [3.761, 1.64, 3.337], [0.645, 3.463, 2.387], [7.689, 0.928, 2.909], [7.481, 3.876, 7.937], [0.084, 0.262, 0.948], [0.37, 1.371, 4.615], [8.211, 6.943, 6.722], [4.933, 3.629, 0.138], [3.01, 10.371, 7.077], [9.031, 9.3, 8.682], [7.836, 8.884, 0.91], [0.376, 1.357, 8.046], [10.393, 4.879, 9.81], [7.199, 7.238, 3.727], [2.043, 6.178, 1.506], [8.336, 4.124, 4.814], [5.642, 8.956, 9.117], [0.426, 4.217, 6.659], [5.518, 2.0, 5.747], [4.9, 4.759, 3.236], [5.642, 6.535, 0.854], [4.708, 8.993, 2.652], [3.202, 0.737, 10.575]], "N": [[7.14, 8.179, 5.502], [3.681, 9.697, 9.317], [7.363, 2.016, 0.992], [9.171, 4.439, 1.259], [2.571, 1.455, 8.535], [0.328, 5.791, 2.788], [7.14, 10.237, 9.93], [7.436, 2.773, 6.089], [5.33, 6.945, 2.824], [7.445, 8.028, 8.339], [6.257, 4.582, 1.58]], "O": [[2.289, 8.735, 5.697], [1.356, 4.439, 0.7], [8.589, 5.253, 9.091], [0.647, 5.689, 8.166], [5.009, 9.334, 7.138], [6.713, 0.218, 6.048], [4.573, 3.305, 4.557], [3.791, 0.871, 5.593], [2.27, 3.515, 6.807], [4.813, 2.734, 7.456], [10.249, 1.743, 2.454], [1.73, 9.731, 0.365], [1.66, 1.652, 0.874], [8.66, 7.241, 2.239], [1.218, 0.454, 6.349], [7.853, 3.036, 3.174], [3.003, 5.323, 2.977], [9.598, 8.926, 10.53], [1.902, 2.468, 3.694], [6.715, 5.677, 7.35], [4.134, 3.029, 1.956], [3.474, 4.125, 9.133], [5.477, 8.623, 0.691], [10.575, 6.565, 0.403], [5.813, 1.218, 3.686], [0.319, 8.112, 4.175], [1.4, 9.027, 8.383], [10.329, 3.658, 4.361], [6.229, 4.549, 9.547], [9.902, 7.942, 7.296], [7.436, 2.122, 8.884], [9.027, 4.818, 6.658], [3.923, 0.171, 1.913], [6.871, 9.315, 2.767], [8.944, 10.313, 1.87], [6.727, 5.296, 4.326], [2.493, 7.284, 10.274], [10.207, 2.307, 6.371], [10.19, 0.679, 9.743], [3.03, 6.725, 7.735], [8.976, 0.79, 4.559], [0.053, 3.268, 8.613], [3.911, 5.488, 0.458], [5.121, 1.62, 10.195], [1.405, 10.431, 3.703], [7.427, 6.929, 0.125], [9.037, 6.338, 4.663], [9.219, 0.232, 7.419], [5.183, 6.916, 9.352], [4.913, 9.325, 4.572], [2.701, 8.239, 2.944], [0.876, 5.985, 5.544]], "Si": [[3.267, 2.954, 7.956], [0.014, 6.527, 4.26], [6.865, 1.295, 10.146], [7.689, 3.6, 1.597], [1.754, 8.906, 4.119], [5.977, 9.359, 5.794], [9.652, 6.058, 1.657], [2.303, 8.819, 9.747]]}}, "structure_relaxed_by_dft": {"cubic_cell_side_angstrom": 10.589, "positions_angstrom": {"Al": [[6.967, 6.258, 9.076], [3.567, 6.01, 9.209], [8.31, 1.103, 6.185]], "Hf": [[1.333, 7.355, 7.065], [3.741, 1.611, 3.345], [0.684, 3.464, 2.382], [7.681, 0.932, 2.912], [7.463, 3.867, 7.912], [0.08, 0.259, 0.961], [0.365, 1.371, 4.6], [8.189, 6.916, 6.725], [4.917, 3.598, 0.144], [3.005, 10.336, 7.067], [9.043, 9.282, 8.674], [7.826, 8.853, 0.918], [0.377, 1.361, 8.022], [10.387, 4.872, 9.776], [7.163, 7.225, 3.73], [2.043, 6.187, 1.505], [8.315, 4.123, 4.784], [5.635, 8.926, 9.092], [0.422, 4.212, 6.612], [5.512, 2.0, 5.734], [4.859, 4.741, 3.24], [5.625, 6.496, 0.847], [4.698, 8.96, 2.631], [3.192, 0.735, 10.557]], "N": [[7.109, 8.153, 5.505], [3.664, 9.675, 9.291], [7.351, 2.007, 0.98], [9.143, 4.433, 1.233], [2.569, 1.46, 8.512], [0.312, 5.787, 2.774], [7.153, 10.198, 9.899], [7.429, 2.771, 6.064], [5.29, 6.92, 2.814], [7.445, 8.004, 8.338], [6.224, 4.559, 1.595]], "O": [[2.28, 8.708, 5.667], [1.353, 4.436, 0.68], [8.58, 5.264, 9.04], [0.664, 5.679, 8.136], [4.994, 9.321, 7.125], [6.699, 0.223, 6.036], [4.544, 3.276, 4.547], [3.789, 0.86, 5.592], [2.265, 3.508, 6.777], [4.819, 2.743, 7.446], [10.222, 1.748, 2.462], [1.72, 9.709, 0.374], [1.648, 1.661, 0.885], [8.629, 7.221, 2.242], [1.217, 0.454, 6.33], [7.846, 3.029, 3.156], [2.943, 5.255, 2.967], [9.598, 8.904, 10.534], [1.901, 2.46, 3.707], [6.675, 5.655, 7.337], [4.114, 2.998, 1.945], [3.463, 4.117, 9.109], [5.47, 8.604, 0.684], [10.56, 6.565, 0.395], [5.803, 1.214, 3.676], [0.292, 8.122, 4.143], [1.369, 9.021, 8.367], [10.324, 3.665, 4.36], [6.226, 4.54, 9.557], [9.878, 7.914, 7.279], [7.417, 2.111, 8.848], [9.006, 4.805, 6.633], [3.914, 0.164, 1.903], [6.85, 9.27, 2.769], [8.919, 10.281, 1.884], [6.701, 5.279, 4.316], [2.492, 7.267, 10.251], [10.172, 2.299, 6.348], [10.167, 0.668, 9.72], [3.029, 6.734, 7.72], [8.951, 0.778, 4.552], [0.028, 3.263, 8.579], [3.893, 5.464, 0.46], [5.115, 1.583, 10.165], [1.441, 10.419, 3.672], [7.421, 6.899, 0.137], [8.997, 6.333, 4.652], [9.203, 0.229, 7.398], [5.175, 6.894, 9.332], [4.887, 9.312, 4.548], [2.669, 8.187, 2.906], [0.867, 5.992, 5.52]], "Si": [[3.261, 2.947, 7.931], [10.588, 6.53, 4.238], [6.855, 1.275, 10.114], [7.667, 3.59, 1.58], [1.747, 8.882, 4.094], [5.955, 9.342, 5.775], [9.619, 6.048, 1.636], [2.289, 8.8, 9.723]]}}, "run_times": ["melt and quench on the learned potential PET-MAD-S 1.6 (with VASP's single points, to correct its pressure), 6 runs (98 to 101 atoms): 7,273 to 10,725 s each on 4 vCPUs (AMD EPYC).", "r²SCAN+rVV10 relaxation in VASP, 6 runs (98 to 101 atoms): 303 to 1,245 s each on 16 vCPUs (AMD EPYC, Intel Xeon).", "r²SCAN response to a field in VASP, 4 runs (98 to 101 atoms): 749 to 1,607 s each on 16 vCPUs (AMD EPYC, Intel Xeon).", "r²SCAN+rVV10 force constants in VASP, 4 runs (98 to 101 atoms): 537 to 787 s each on 16 vCPUs (AMD EPYC, Intel Xeon).", "r²SCAN+rVV10 elastic constants in VASP, 6 runs (98 to 101 atoms): 821 to 1,549 s each on 16 vCPUs (AMD EPYC, Intel Xeon).", "HSE06 levels in VASP, 4 runs (98 to 101 atoms): 151 to 226 s each on 16 vCPUs (AMD EPYC, Intel Xeon).", "r²SCAN optical spectrum in VASP, 4 runs (98 to 101 atoms): 495 to 1,010 s each on 16 vCPUs (AMD EPYC, Intel Xeon)."]}